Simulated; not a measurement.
{"formula": "NaBCl4", "space_group": "I-42m", "property": "effective masses", "method": {"name": "r²SCAN without spin–orbit coupling or phonons, as the bare bands' conductivity masses, averaged over each edge's carriers at 300 K", "program": "Our DFT code and BoltzTraP2 26.3.1", "known_error": "In our tests against HSE06 with spin–orbit coupling, r²SCAN's mean masses were 8% off for the electrons of 12 semiconductors and 13% off for the holes of nine, which were mostly too light."}, "notes": ["A carrier's mass is the harmonic mean over directions.", "The distance to the next band is the least at one k-point, among the states within 0.1 eV of the edge.", "Coordinates of k are in the reciprocal axes of the conventional cell.", "The remaining notes are on the crystal's structure and ground state.", "The gap of a halide in r²SCAN is typically 25 to 35% too narrow, by our tests."], "structure": {"cell": {"a": 6.212, "c": 7.276}, "sites": [["Na", "2a", 0, 0, 0], ["B", "2b", 0, 0, 0.5], ["Cl", "8i", 0.172, 0.172, 0.3509]], "relaxed_in": "r²SCAN", "starting_structure": "a calculated one, made by putting other elements into a structure from the Materials Project or the Crystallography Open Database and relaxing it with the learned potential PET-OMat"}, "values": {"electron_mass_mₑ": 0.61, "electron_masses_by_direction_mₑ": {"in the ab plane": 0.63, "along c": 0.57}, "electron_density_of_states_mass_mₑ": 0.71, "effective_density_of_conduction_states_at_300_K_per_cm3": 1.5e+19, "conduction_bottom_at": "Γ", "distance_to_the_next_conduction_band_eV": 1.19, "hole_mass_mₑ": 1.9, "hole_masses_by_direction_mₑ": {"in the ab plane": 1.8, "along c": 2.0}, "hole_density_of_states_mass_mₑ": 1.8, "effective_density_of_valence_states_at_300_K_per_cm3": 5.9e+19, "valence_top_at": "zone-boundary point k = (0, 0, 1)", "distance_to_the_next_valence_band_eV": 0.33}, "ground_state": {"method": "r²SCAN", "program": "our DFT code", "energy_above_hull_meV_per_atom": 13, "magnetic_order": "none"}, "repeats": [{"of": "a calculation of effective masses", "report": ["Carrier masses, on the structure that our DFT code relaxed, by BoltzTraP2 on VASP's bands in r²SCAN without spin–orbit coupling, whose gap is 6.13 eV. They are averaged over the carriers in all of a band edge's valleys at 300 K, with one relaxation time. Below, k is in the reciprocal axes of the conventional cell.", "Electrons, whose edge lies at Γ: 0.64 mₑ in the ab plane and 0.58 along c, with a harmonic mean of 0.62. Their density-of-states mass, with all bands and valleys, is 0.75 mₑ. At the edge's own wavevector, the next band lies 1.38 eV higher. Among the states within 0.1 eV of the edge, that vertical distance falls to about 1.19 eV.", "Holes, whose edge lies at the zone-boundary point k = (0, 0, 1): 1.85 mₑ in the ab plane and 1.98 along c, with a harmonic mean of 1.89. Their density-of-states mass, with all bands and valleys, is 1.77 mₑ. At the edge's own wavevector, the next band lies 0.39 eV lower. Among the states within 0.1 eV of the edge, that vertical distance falls to about 0.33 eV.", "Each run chooses its own uniform k-mesh, which here has 384 points, so part of any difference from another run may be the mesh's."], "run_times": {"this_calculation": ["BoltzTraP2, band interpolation and Boltzmann transport (6 atoms, 4 bands, 250 irreducible k-points): 14 s on 4 vCPUs (AMD EPYC)."]}}], "notes_on_the_results": {"notes": ["The remaining notes are on the crystal's structure and ground state.", "Another structure of this formula, one built by analogy with a form of LiGaCl₄, in space group P2_1/c, lies 10 meV per atom below the crystal."]}, "run_times": {"this_property": ["Our DFT code, r²SCAN single point with band energies, 4 runs (6 atoms, 4×4×4 k-mesh): from 5 s (bands at 3 k-points) to 19 s (bands at 133 k-points) on 4 vCPUs (Intel Xeon), summing to 45 s.", "Our DFT code, r²SCAN single point with band energies, 2 runs (6 atoms, 4×4×4 k-mesh, bands at 320 k-points): 6 to 8 s each on 16 vCPUs (Intel Xeon).", "BoltzTraP2, band interpolation and Boltzmann transport (6 atoms, 4 bands, 250 irreducible k-points): 17 s on 4 vCPUs (AMD EPYC).", "Together these used 7.9 vCPU-minutes."]}}